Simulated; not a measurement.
{"formula": "LaAgAl4Ge2", "space_group": "R-3m", "property": "relaxed structure and formation energy", "method": {"name": "r²SCAN", "program": "dft", "known_error": "On alloys and other crystals with few anions or none in our tests, it missed measured formation enthalpies by 0.05 eV per atom and volumes by 1.5% on average. Its competing phases and elements may have used one too. Put on one zero, their energies agreed within 0.13 meV per atom in nine of ten, but about one magnetic run in fifty ended in another state."}, "notes": ["A learned potential took the relaxation's first steps, and DFT finished it. No distortion of lower symmetry was looked for, except any that an order of spins or orbitals brings, so the crystal may be unstable against one.", "The hull is built from a list of measured and predicted phases of these elements, in the same method. Most of those were relaxed by a learned potential and then loosely by DFT, which in a few left the potential's cell as it was.", "In our tests the cohesive energies of 22 transition metals missed by 0.4 eV per atom on average, and a compound carries its elements' errors in proportion.", "The states at the Fermi level are averaged over about 0.1 eV.", "A label such as Al1 counts that element's sites, in the structure's order.", "The formation energy is relative to double hcp La, fcc Ag, fcc Al and diamond Ge.", "Our list of phases has no other structure of this formula, so none was compared."], "structure": {"cell": {"a": 4.252, "c": 32.065}, "sites": [["La", "3a", 0, 0, 0], ["Ag", "3b", 0, 0, 0.5], ["Al", "6c", 0, 0, 0.1915], ["Al", "6c", 0, 0, 0.419], ["Ge", "6c", 0, 0, 0.2737]], "relaxed_in": "r²SCAN", "before_relaxation": {"source": "a guess, made by putting other elements into another crystal's structure, and relaxing or resizing it with learned potentials", "space_group": "R-3m", "cell": {"a": 4.276, "c": 31.867}, "sites": [["La", "3a", 0, 0, 0], ["Ag", "3b", 0, 0, 0.5], ["Al", "6c", 0, 0, 0.1917], ["Al", "6c", 0, 0, 0.4177], ["Ge", "6c", 0, 0, 0.2734]]}}, "values": {"formation_energy_eV_per_atom": -0.357, "energy_above_hull_meV_per_atom": 0, "cohesive_energy_eV_per_atom": 3.97, "band_gap_eV": 0.0, "states_at_fermi_level_per_eV_per_atom": 0.2, "unenhanced_sommerfeld_coefficient_mJ_per_K2_per_mol_of_atoms": 0.48, "density_g_per_cm3": 4.96, "volume_Å3_per_atom": 20.92, "magnetic_order": "none", "dimensions_of_bonding": 3, "is_polar": false, "nearest_neighbours_Å": {"Ag–Al": 2.58, "Al–Ge": 2.59, "La–Ge": 3.11}, "neighbours": {"La": "6 Ge at 3.11 Å [octahedron, angles 86 to 94°]", "Ag": "8 Al (6 at 2.58 and 2 at 2.60 Å) [cube]", "Al1": "3 Ag at 2.58 Å, 1 Ge at 2.64 Å and 6 Al (3 at 2.92 and 3 at 3.05 Å)", "Al2": "3 Ge at 2.59 Å, 1 Ag at 2.60 Å and 3 Al at 3.05 Å", "Ge": "4 Al (3 at 2.59 and 1 at 2.64 Å) and 3 La at 3.11 Å"}, "shortest_distances_of_other_pairs_Å": {"La–Al": 3.68}, "lowest_mixture_of_other_formulas": [{"formula": "LaAl2Ge2", "space_group": "P-3m1", "share_of_atoms": 0.625, "formation_energy_eV_per_atom": -0.549, "structure_is_from": "the Materials Project"}, {"formula": "AgAl", "space_group": "Pmmn", "share_of_atoms": 0.25, "formation_energy_eV_per_atom": -0.043, "structure_is_from": "Alexandria"}, {"formula": "Al", "share_of_atoms": 0.125}], "energy_above_that_mixture_meV_per_atom": -4}, "notes_on_the_results": {"notes": ["The relaxed crystal is itself among the listed phases, one built by analogy with a form of NdAuAl₄Ge₂.", "No lower state came from starting with parallel or opposed spins.", "Its electrons could fill whole bands, but these overlap the next by at least 1.25 eV."]}, "run_times": {"relaxation_and_ground_state": ["The learned potential PET-MAD, first guess at the structure, which DFT may not use (8 atoms): 12 s on 4 vCPUs (Intel Xeon).", "r²SCAN single point, 6 runs (8 atoms): from 7 s (256 k-points, light settings) to 23 s (675 k-points) on 4 vCPUs (AMD EPYC), summing to 68 s.", "r²SCAN single point, 3 runs (16 atoms, spin-polarised, light settings): from 7 s (121 k-points) to 13 s (128 k-points) on 16 vCPUs (AMD EPYC), summing to 33 s.", "r²SCAN relaxation (8 atoms, 338 k-points, 5 steps): 11 s on 16 vCPUs (AMD EPYC).", "r²SCAN single point with band energies (8 atoms, 338 k-points, bands at 144 k-points): 8 s on 16 vCPUs (AMD EPYC).", "Together these used 19 vCPU-minutes."]}}